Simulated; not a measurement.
{"formula": "MgHgO2", "space_group": "R-3m", "property": "point defect", "of": {"defect": "La on Hg's site"}, "method": {"name": "DD-RSH-CAM supercell at one k-point, with the atoms held where r²SCAN left them after a search in PBEsol, and corrected for its size", "program": "VASP 6.6.1, with our DFT code for the band gap and the permittivities, and pydefect 0.10.1 for the correction", "known_error": "Seventeen donors' levels were 0.19 eV from measured ones on average, but the six deeper than 0.1 eV were 0.4 off and the worst 1.7."}, "notes": ["Charges from +2 to −1 were calculated, in a supercell of 64 atoms whose images lie 9.5 Å apart. There, at one mean-value k-point, away from Γ, VASP relaxed 13 defect structures with PBEsol, and then, with r²SCAN, the best at each charge that the defect held. A relaxation stops, often at its first step in the second functional, once it is predicted to gain under 4 meV more in the first or 8 meV in the second, and that gain is counted. One that runs out of steps may have up to 50 meV left. The size correction (after Kumagai and Oba) uses a static permittivity of 7.3 to 9.9 by axis.", "Where La has a partly filled d or f shell, its levels are less sure, since its structures and spins come from semilocal functionals, and a hybrid too can misplace such a shell.", "Only the nearest neighbours are listed, so longer bonds may be left out.", "In our tests on nine oxides of Zn, Cd or main-group metals, DD-RSH-CAM's gap was always wider than the measured one, by 0.7 eV on average. So this gap may be too wide, and levels may lie nearer one edge or both than is given.", "The remaining notes are on the crystal's structure and ground state.", "The gap in r²SCAN is typically 20 to 30% too narrow, by our tests.", "With spin–orbit coupling a gap in r²SCAN is usually too narrow, so it needn't be nearer the real one than the gap without."], "caution": "Some of these results are doubtful; see the notes after them.", "structure": {"cell": {"a": 3.199, "c": 18.042}, "sites": [["Mg", "3a", 0, 0, 0], ["Hg", "3b", 0, 0, 0.5], ["O", "6c", 0, 0, 0.3905]], "relaxed_in": "r²SCAN", "starting_structure": "a calculated one, made by putting other elements into a structure from the Materials Project or the Crystallography Open Database and relaxing it with the learned potential PET-OMat"}, "values": {"host_band_gap_eV": 4.3, "stable_charges": [2, 1, 0], "further_charges_may_be_stable": true, "transition_levels": [{"charges": "+2/+1", "above_valence_band_eV": 0.68, "below_conduction_band_eV": 3.62}, {"charges": "+1/0", "above_valence_band_eV": 3.58, "below_conduction_band_eV": 0.73}]}, "ground_state": {"method": "r²SCAN", "program": "our DFT code", "energy_above_hull_meV_per_atom": 0, "magnetic_order": "none"}, "notes_on_the_results": {"notes": ["VASP then ran DD-RSH-CAM on four of the defect's structures and on the perfect cell, with the atoms held. Those are the states that were stable in r²SCAN or might become so, with any other spin that lay lowest in PBEsol but that neither of the two could hold, and the hybrid hasn't tested any other charge. The valence-band top is the perfect cell's highest level, moved by r²SCAN's step from its k-point to the true top, and the gap of 4.3 eV is DD-RSH-CAM's by our DFT code. These values leave out spin–orbit coupling, which narrows the ground state's gap by 0.13 eV. DD-RSH-CAM's share of exact exchange falls from 100% at short range to 21% at long range, which is the inverse of the crystal's electronic permittivity, and is half way between at 0.4 Å.", "As the Fermi level rises through the gap, the defect's charge goes from +2 to +1, then 0. (+2/+1) lies 0.68 eV above the valence-band top and 3.62 eV below the conduction-band bottom. (+1/0) lies 3.58 eV above the valence-band top and 0.73 eV below the conduction-band bottom. No negative state was found to be stable in the gap (but no starting structure put a second electron into the first one's distortion).", "Counting from the valence-band top, the study from r²SCAN's energies, in HSE06's gap of 3.2 eV, has (+2/+1) at 0.23 eV; (+1/0) at 2.46 eV. That puts (+2/+1) 2.98 eV and (+1/0) 0.76 eV below HSE06's conduction-band bottom. That study's energy at a charge of 0 isn't plain r²SCAN's, whose self-interaction tends to spread a carrier. The trapped electron's energy is taken from its orbital, as calculated in the same structure without that carrier. Not all of that study's levels are settled.", "At a charge of +1, it has 2 O at 2.09 Å, where Hg had 2 O at 1.98 Å, and lies 0.5 Å off the site. At a charge of 0, with one unpaired electron and 66% of the atoms' spin on two O and one Hg, it has 2 O at 2.13 Å, where Hg had 2 O at 1.98 Å, and lies 0.9 Å off the site, and one Hg atom has moved 0.7 Å away from the defect's site. At a charge of +2, with one unpaired electron and 81% of the atoms' spin on two O, it has 2 O at 2.06 Å, where Hg had 2 O at 1.98 Å.", "With self-interaction taken out, the study in r²SCAN traps an electron 0.76 eV from the conduction-band bottom, at a charge of 0. Methods can differ by half an eV or more on such a carrier, even on one structure."]}, "run_times": {"this_property": ["Our DFT code, r²SCAN DFPT permittivity and Born charges with their ground state (4 atoms, 338 k-points, further k-points of its own for the field's response): 3 s on one H100 GPU.", "Our DFT code, RPA@r²SCAN dielectric matrix at one q-point with its ground state (4 atoms, 16 k-points, 478 empty bands, 150 eV screening cutoff): 4 s on 4 vCPUs (AMD EPYC).", "Our DFT code, DD-RSH-CAM single point (4 atoms, 196 k-points): 9 s on 16 vCPUs (Intel Xeon 6975P-C).", "Our DFT code, DD-RSH-CAM's screened stand-in single point with band energies (4 atoms, 196 k-points, bands at 3 k-points): 25 s on 16 vCPUs (Intel Xeon).", "Our DFT code, r²SCAN single point (4 atoms, 196 k-points): 3 s on 4 vCPUs (AMD EPYC 9R45).", "Our DFT code, HSE06 single point with band energies (4 atoms, 196 k-points, bands at 3 k-points): 15 s on 16 vCPUs (Intel Xeon).", "Our DFT code, r²SCAN single point with band energies (4 atoms, 432 k-points, bands at 4 k-points): 4 s on 4 vCPUs (Intel Xeon 6975P-C).", "Our DFT code, r²SCAN DFPT Γ-point phonons, permittivity and Born charges with their ground state (4 atoms, 338 k-points, further k-points of its own for the field's response): 25 s on 4 vCPUs (Intel Xeon 6975P-C).", "pydefect, finite-size charge corrections, 23 runs: 3 to 5 s each on 4 vCPUs (AMD EPYC), summing to 79 s.", "Its runs, timed or not, include those on the perfect crystal, and the semilocal search for the defect's structures."]}}